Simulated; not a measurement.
{"fragment": "Ru(cymene)(chd)", "formula": "RuC16H22", "covered_by": "NH*, 10 in the cell, or 5.9 a nm²", "abbreviations": {"cymene": "p-cymene, C10H14", "chd": "1,3-cyclohexadiene, C6H8"}, "face": "Ru(10-15)", "about": "Part of a network of reactions for the thermal atomic layer deposition of Ru on itself. The slab was cut from the crystal at rev-vdW-DF2's lattice (a = 2.711, c = 4.276 Å), and is 7.2 Å thick, with its lowest 50% of atoms held. It has narrow (0001) terraces, between steps of both close-packed sorts. In rev-vdW-DF2's tests of this slab with Cl, CO and an adatom, a finer k-mesh than the energies' moved an energy of adsorption by up to 0.01 eV (0.6%), a wider cell (where the site was the same) by 0.01 eV (0.6%), and more held layers by 0.13 eV (7.0%), where the percentages are of those energies' mean size.", "method": "Plane-wave PAW DFT in our DFT code. rev-vdW-DF2 made the structures and vibrations, from starts that learned potentials proposed, and r²SCAN+rVV10, optB88-vdW and RPBE are single points on those structures. optB88-vdW is close kin to rev-vdW-DF2, so their agreement shows little. RPBE has no dispersion, so it binds large fragments too weakly, to the slab and to each other. A star marks what is adsorbed. Energies are electronic, with no zero-point energy unless they say so. PET-MAD ran with D3 dispersion. The slab is Ru100, with its lowest 50 atoms held, in a cell of 1.69 nm² by 30 Å, with a dipole correction. Its k-mesh is 2×2 shifted for structures and 2×2 shifted for energies, which are extrapolated from a Gaussian smearing of 0.2 eV. Each energy had a search for lower electronic states. rev-vdW-DF2's also tested for a magnet, and the other methods have spin only where it found one. In a bond or a structure the slab's atoms are marked (s) and the layer's (l), and z is from the slab's highest atom under the layer alone. Atoms count as bonded within 1.22 times the sum of their covalent radii plus 0.1 Å, and hollows of different stacking aren't told apart. Wavenumbers are with the slab held still, so by the reduced mass the stretch of a bond to one of its atoms is too low, by up to about half where that atom is much the lighter. The layer is held still too, so the stretch of a heavy atom's bond to one of its light atoms can be several times too low. The layer's copies are spectators, and whatever the equation names is added to them. Every structure has that same count, which stay whole on the slab but are arranged anew, and its energy is taken against the layer alone, as its own search arranged it, which needn't be the lowest way. What is added can squeeze the spectators into the rest of a small cell, which can cost more than on a wide face at this coverage. Only a metal atom that is added, bare or in a complex, may bond to spectators, and not if one of its ligands is their like. Any other bond to one counts as another species, and so as another step. Whether such a layer would form, or last at a process's temperature, isn't tested here.", "the_layer_alone_in_rev-vdW-DF2": {"copies_by_their_bonds": {"N to 3 Ru": 8, "N to 4 Ru": 2}}, "known_errors": ["Against 9 binding energies of H, O and small molecules on Ru, Rh and Ir, derived from measurements, the mean absolute error was 0.33 eV (29% of the mean size) in rev-vdW-DF2, 0.49 (43%) in r²SCAN+rVV10, 0.33 (29%) in optB88-vdW and 0.29 (25%) in RPBE. In rev-vdW-DF2, all of them were too strong. RPBE's error is mostly that of NH₃ and two alkanes, which it binds too weakly or not at all. In rev-vdW-DF2, 7 differences between them of over 0.2 eV (0.61 on average) were 25% off, and 100% had the right sign. So rev-vdW-DF2 missed our pass mark (0.2 eV and 25%, with differences under 50% off and 85% right in sign). Trends between faces are barely tested. No measured case had a halogen, a precursor or a large ligand, or was on Mo or a compound.", "In all 26 whole reactions that were checked against tabulated enthalpies (of metal halides, carbonyls and RuO₄), all four methods put the way from the gaseous precursor to the film too far uphill, by a mean 1.6 to 1.9 eV a molecule (47% to 57% of the mean size). Their spread doesn't show this error, and how it's shared among the steps is unknown.", "That check is of clean faces. Among spectators only two values were checked, water's binding among O on Ru and CO's barrier to burning among O on Rh (with 0.44 of a layer, against the measured 0.5), and the mean absolute error was 0.18 eV (20% of the mean size) in rev-vdW-DF2, 0.33 (37%) in r²SCAN+rVV10, 0.18 (21%) in optB88-vdW and 0.27 (30%) in RPBE. These are too few for a pass.", "A lower arrangement may exist. A fragment that is no step's reactant has seldom had such a start.", "Of 161 random states and tops on covered faces, a search twice as long from another seed found one lower by over 0.1 eV for 29 (18%), by 1.12 eV at most, and only a higher one for 25. It found one for 1 of the 2 that had none.", "In 14 random cases with no spin in the narrower cells, VASP's r²SCAN+rVV10 gave the saddles' heights over their two ends within 0.008 eV of this program's on average (1.0% of their mean size), and 0.04 eV at worst."], "search": "The learned potential PET-MAD relaxed 56 starts, and then 48 changes to the lowest. The starts brought the free molecule down onto the layer or into a hole in it, or took its poses from the clean face, so a lower form may lie behind a barrier. One more had DFT's state on the clean face, held while the spectators settled. Some were set aside, as it broke up (2 starts). Another learned potential relaxed the lowest again. DFT relaxed 7 of the proposed structures.", "reaction": "Ru(cymene)(chd)(g) → Ru(cymene)(chd)*", "its_energy_eV": {"covered": {"rev-vdW-DF2": -2.36, "r²SCAN+rVV10": -2.92, "optB88-vdW": -2.3, "RPBE": 1.82, "range": "4.74 eV, 202% of their mean size (0.62 eV without RPBE)", "signs": "differ, but only by RPBE's"}, "clean": {"rev-vdW-DF2": -5.67, "r²SCAN+rVV10": -6.4, "optB88-vdW": -5.51, "RPBE": -2.05}}, "rise_from_the_clean_face_eV": {"rev-vdW-DF2": 3.31, "r²SCAN+rVV10": 3.48, "optB88-vdW": 3.2, "RPBE": 3.87, "range": "0.67 eV, 19% of their mean size (0.28 eV without RPBE)", "signs": "agree"}, "entrance": "PET-MAD pressed the molecule through the layer onto the slab and lifted it off in several ways, and DFT relaxed only the highest point of the lowest one or two, with the height of its centre held and springs that keep its bonds from stretching far, which can raise it. A point whose layer then moved by over 0.8 Å is passed over, so the easiest way in may be lower. It lay 3.8 Å from the slab, and at -0.34 eV against the free molecule in rev-vdW-DF2. So no clear barrier over the gas was seen, but the potential may hide one further in.", "in_rev-vdW-DF2": {"bonded": "Ru to 5 Ru; C to 1 Ru (×8); C to 2 Ru", "bonded_on_the_clean_face": "Ru to 5 Ru; C to 1 Ru (×8); C to 2 Ru", "bonds_to_the_slab_Å": {"Ru1–Ru(s)": [2.48, 2.59, 2.63, 2.64, 2.68], "C6–Ru(s)": [2.26], "C7–Ru(s)": [2.25], "C9–Ru(s)": [2.25], "C11–Ru(s)": [2.29], "C24–Ru(s)": [2.25], "C26–Ru(s)": [2.17], "C28–Ru(s)": [2.42, 2.48], "C30–Ru(s)": [2.13], "C38–Ru(s)": [2.25]}, "own_bonds_Å": {"C2–C6": 1.51, "C6–C7": 1.47, "C7–C9": 1.46, "C9–C11": 1.42, "C11–C12": 1.52, "C12–C14": 1.53, "C12–C18": 1.54, "Ru1–C22": 2.2, "C11–C22": 1.46, "C6–C24": 1.43, "C22–C24": 1.47, "C26–C28": 1.44, "C28–C30": 1.45, "C30–C32": 1.52, "C32–C35": 1.52, "Ru1–C38": 2.31, "C26–C38": 1.5, "C35–C38": 1.54}, "bader_charge_e": -0.81, "bader_charges_e": {"Ru1": 0.25, "C2": 0.02, "C6": -0.07, "C7": -0.12, "C9": -0.11, "C11": -0.09, "C12": 0.08, "C14": 0.0, "C18": 0.02, "C22": -0.13, "C24": -0.12, "C26": -0.11, "C28": -0.14, "C30": -0.14, "C32": 0.05, "C35": 0.04, "C38": -0.22}, "work_function_eV": {"the_layer_alone": 3.76, "with_it": 3.43}, "wavenumbers_cm-1": "68 72 80 92 101 118 134 146 155 168 170 180 191 197 211 213 246 261 279 289 303 322 343 347 364 414 420 432 469 504 512 517 540 553 562 630 672 716 733 735 776 786 807 830 839 856 866 871 873 903 907 930 937 941 958 975 990 1012 1028 1038 1055 1073 1082 1095 1118 1127 1136 1153 1174 1177 1233 1235 1265 1270 1276 1290 1304 1310 1334 1338 1340 1341 1360 1377 1383 1395 1404 1411 1416 1418 1433 1435 1436 1447 1456 2589 2735 2858 2882 2883 2892 2901 2908 2927 2930 2971 2980 2981 2982 2983 2984 2991 3004 3009 3012 3041 3056", "to_the_nearest_spectators_Å": ["H3–H(l) 2.00", "H17–H(l) 2.28", "H4–H(l) 2.34"], "structure_Å": "Ru1 0.00 0.00 0.53; C2 4.88 -0.07 2.19; H3 5.73 0.22 1.55; H4 4.82 -1.17 2.26; H5 5.09 0.34 3.19; C6 3.60 0.53 1.67; C7 3.66 1.95 1.31; H8 4.62 2.45 1.51; C9 2.46 2.74 1.59; H10 2.60 3.82 1.70; C11 1.24 2.18 2.07; C12 0.30 3.11 2.82; H13 0.38 4.10 2.33; C14 -1.17 2.70 2.78; H15 -1.80 3.49 3.24; H16 -1.35 1.77 3.36; H17 -1.50 2.53 1.74; C18 0.79 3.26 4.27; H19 0.16 3.97 4.83; H20 0.74 2.29 4.80; H21 1.83 3.61 4.31; C22 1.13 0.74 2.27; H23 0.50 0.43 3.12; C24 2.35 -0.05 2.08; H25 2.40 -1.02 2.58; C26 -3.36 -0.99 1.78; H27 -3.87 -0.18 2.31; C28 -3.82 -2.34 2.00; H29 -4.84 -2.49 2.37; C30 -2.91 -3.47 2.04; H31 -3.34 -4.39 2.46; C32 -1.45 -3.25 2.41; H33 -1.21 -3.76 3.36; H34 -0.79 -3.73 1.65; C35 -1.10 -1.77 2.52; H36 -1.32 -1.41 3.54; H37 0.00 -1.66 2.39; C38 -1.88 -0.88 1.54; H39 -1.63 0.21 1.73; Ru(s) -0.71 1.02 -1.61; Ru(s) 0.63 -1.45 -1.58; Ru(s) -1.96 -1.28 -0.68; Ru(s) 1.26 2.14 -0.22; Ru(s) 2.57 -0.36 -0.14; Ru(s) 3.79 1.90 -0.93; Ru(s) -4.52 -1.15 -0.05; Ru(s) -3.26 -3.50 -0.06; H(l) 7.18 -1.04 1.00; H(l) -3.78 2.37 1.67; H(l) 5.96 -3.12 1.69"}, "doubts": ["Some of these results are doubtful; see the notes after them."], "notes_on_the_results": {"doubts": ["Ru(cymene)(chd)* has a ring that lies on the surface, and holds its Ru by only one carbon, so it's well on the way to splitting.", "In rev-vdW-DF2 2 of 7 starts of Ru(cymene)(chd)* didn't stay as they were. The lowest of those became Ru(chd)* + cymene*, 0.55 eV above the given state, which may be short-lived.", "Ru(cymene)(chd)* on the clean face has a ring that lies on the slab, and holds its Ru by only one carbon, so it's well on the way to splitting."]}, "run_times": ["a search for a fragment's layers with the learned potential PET-MAD (170 atoms): 4,888 s on 16 vCPUs (AMD EPYC).", "anneals by molecular dynamics, and relaxations with a learned potential, and not DFT (120 atoms): 128 s on one shared H100.", "relaxations with a learned potential, and not DFT, 2 runs (120 to 159 atoms): 1 to 3 s each on one shared H100.", "rev-vdW-DF2 relaxation of a slab in our DFT code, 12 runs (120 to 159 atoms): 177 to 3,409 s each on 16 vCPUs (AMD EPYC, Intel Xeon).", "rev-vdW-DF2 single point on a slab in our DFT code, with a search for lower electronic states, 7 runs (120 to 159 atoms): 71 to 3,545 s each on 16 vCPUs (AMD EPYC, Intel Xeon).", "a search for a fragment's poses with the learned potential PET-MAD (139 atoms): 2,611 s on 16 vCPUs (AMD EPYC).", "a search for a fragment's poses among spectators with the learned potential PET-MAD (159 atoms): 2,622 s on 16 vCPUs (AMD EPYC).", "a search for spectators' places around a held fragment with the learned potential PET-MAD (159 atoms): 182 s on 16 vCPUs (AMD EPYC).", "r²SCAN+rVV10 single point on a slab in our DFT code, with a search for lower electronic states, 4 runs (120 to 159 atoms): 619 to 1,047 s each on 16 vCPUs (Intel Xeon).", "optB88-vdW single point on a slab in our DFT code, with a search for lower electronic states, 4 runs (120 to 159 atoms): 104 to 219 s each on 16 vCPUs (AMD EPYC, Intel Xeon).", "RPBE single point on a slab in our DFT code, with a search for lower electronic states, 4 runs (120 to 159 atoms): 75 to 127 s each on 16 vCPUs (AMD EPYC, Intel Xeon).", "rev-vdW-DF2 force constants of an adsorbate by finite differences in our DFT code, 7 runs (159 atoms): 1,460 to 5,279 s each on 16 vCPUs (AMD EPYC, Intel Xeon).", "rev-vdW-DF2 relaxation with a molecule's height held in our DFT code, with the learned potential PET-MAD choosing the steps, 2 runs (159 atoms): 1,499 to 1,581 s each on 16 vCPUs (AMD EPYC, Intel Xeon)."]}